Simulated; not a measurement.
{"formula": "Ba2CaTeO6", "space_group": "Fm-3m", "property": "Seebeck coefficient against doping and temperature", "of": {"carriers": "holes"}, "method": {"name": "Boltzmann equation at a constant relaxation time, on r²SCAN's bands with spin–orbit coupling", "program": "The DFT code and BoltzTraP2 26.3.1"}, "notes": ["BoltzTraP2 interpolated the bands from 66 k-points that symmetry leaves distinct, and misses further points near the edges by about 1 meV.", "Each mass is that of one parabolic band with as many holes and the same conductivity or Seebeck coefficient.", "While one sign of carrier conducts, the coefficient depends on how the relaxation time changes with energy, and not on its length. The second set of values has scattering in proportion to the density of states, which in doped crystals missed measurements by more, nearly always falling short, and sometimes had the wrong sign.", "Doping only moves the Fermi level in the static crystal's bands, which is crude at 10²¹ per cm³. Phonon drag and polarons are left out, and whether the crystal can be so doped or so heated isn't calculated.", "The remaining notes are on the crystal's structure and ground state.", "The gap in r²SCAN is typically 20 to 30% too narrow, by our tests."], "caution": "Some of these results are doubtful; see the notes after them.", "values": {"net_doping_per_cm3": [1e+18, 1e+19, 1e+20, 1e+21], "seebeck_coefficient_microvolt_per_K": {"300 K": [758, 559, 362, 173], "600 K": [823, 625, 427, 229], "900 K": [855, 656, 458, 260]}, "seebeck_coefficient_with_scattering_by_density_of_states_microvolt_per_K": {"300 K": [699, 501, 308, 145], "600 K": [795, 596, 399, 207], "900 K": [835, 637, 439, 242]}, "conductivity_over_relaxation_time_1e18_per_ohm_m_s": {"300 K": [0.011, 0.11, 1.1, 11], "600 K": [0.01, 0.1, 1.0, 10], "900 K": [0.009, 0.09, 0.9, 8.7]}, "fermi_level_below_the_valence_band_top_eV": {"300 K": [-0.16, -0.1, -0.04, 0.04], "600 K": [-0.37, -0.26, -0.14, -0.01], "900 K": [-0.61, -0.43, -0.25, -0.06]}, "conductivity_mass_in_electron_masses": {"300 K": [2.5, 2.5, 2.5, 2.6], "600 K": [2.8, 2.8, 2.8, 2.8], "900 K": [3.1, 3.1, 3.1, 3.2]}, "seebeck_mass_in_electron_masses": {"300 K": [7.7, 7.7, 7.7, 7.6], "600 K": [6.4, 6.4, 6.4, 6.2], "900 K": [5.5, 5.5, 5.5, 5.3]}, "highest_power_factor_over_relaxation_time_1e10_W_per_m_K2_s": {"300 K": 33, "600 K": 53, "900 K": 59}, "doping_at_that_power_factor_per_cm3": {"300 K": 1e+21, "600 K": 1e+21, "900 K": 1e+21}, "seebeck_coefficient_at_that_power_factor_microvolt_per_K": {"300 K": 173, "600 K": 229, "900 K": 260}, "gap_of_these_bands_eV": 4.18}, "structure": {"cell": {"a": 8.409}, "sites": [["Ba", "8c", 0.25, 0.25, 0.25], ["Ca", "4a", 0, 0, 0], ["Te", "4b", 0.5, 0.5, 0.5], ["O", "24e", 0.2705, 0, 0]], "relaxed_in": "r²SCAN", "starting_structure": "a calculated one from the Materials Project"}, "ground_state": {"method": "r²SCAN", "program": "dft", "energy_above_hull_meV_per_atom": 0, "magnetic_order": "none"}, "notes_on_the_results": {"notes": ["The bands have a gap of 4.18 eV, against a gap of 4.17 eV without spin–orbit coupling.", "Within 0.3 eV of their top, the valence bands have maxima at Γ (one valley, shared by 2 bands) and at Γ (one valley, 0.02 eV lower).", "The highest power factor is sought among the dopings of 10¹⁷ to 10²¹ per cm³ that give the coefficient the carriers' own sign, and leave the Fermi level within 0.5 eV of the gap. At 300, 600 and 900 K it is still rising at one of those limits."], "on_the_method": {"known_error": "In our only tests with gaps over 1 eV in r²SCAN, on three oxides and TiCoSb, whose gaps reach 2.2 eV, it fell short of all 14 measured coefficients, typically by a third."}}, "run_times": {"this_property": ["r²SCAN+SOC single point with band energies, 2 runs (10 atoms, 4×4×4 k-mesh): 6 s (bands at 20 k-points) and 13 s (bands at 63 k-points) on 16 vCPUs (AMD EPYC).", "r²SCAN+SOC single point with band energies (10 atoms, 4×4×4 k-mesh, bands at 7 k-points): 12 s on 4 vCPUs (AMD EPYC).", "BoltzTraP2, band interpolation and Boltzmann transport (10 atoms, 12 bands, 66 irreducible k-points): 7 s on 4 vCPUs (AMD EPYC).", "BoltzTraP2, band interpolation and search for valleys (10 atoms, 12 bands, 66 irreducible k-points): 3 s on 4 vCPUs (AMD EPYC).", "Together these used 6.5 vCPU-minutes."]}}